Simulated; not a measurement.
{"formula": "CaSnRuO6", "space_group": "P-31c", "property": "Mössbauer parameters", "of": {"nucleus": "119Sn"}, "method": {"name": "r²SCAN", "program": "dft", "known_error": "In our tests its isomer shifts missed 27 measured ones by 0.12 mm/s on average, and its splittings were typically a quarter off, and too large for tin(II)."}, "notes": ["The parameters are for atoms at rest. Velocities are for the γ ray of 23.87 keV. The splitting has the sign of eQVzz, for the excited level's tabulated quadrupole moment Q of −132 mb (Stone, IAEA, INDC(NDS)-0833, 2021).", "The hyperfine field rests on the calculated magnetic order, leaves out its orbital and dipolar parts, and isn't given as a value. At Sb in Pd₂MnSb it was 15% too large (Phys. Rev. C 13, OSTI 7362589).", "The isomer shift is against CaSnO₃ or SnO₂, from the density at the nucleus by a straight line that is fitted to the measured shifts of 27 sites. How well it ranks similar crystals hasn't been tested.", "Spin–orbit coupling is left out, which can move the gradients at and beside Sn. In our tests it moved some heavy elements' by next to nothing, and Bi's in Bi₂Se₃ by over half.", "The gradients are those of the magnetic state, whose order, uneven filling of the orbitals or slight distortion can give a site a gradient or an asymmetry that the structure's symmetry forbids.", "The remaining notes are on the crystal's structure and ground state.", "Without a U, r²SCAN can turn an insulating oxide or halide with moments into a metal.", "The magnetic orders were compared without spin–orbit coupling, which is strong on Ru, and can change which is lowest.", "r²SCAN can give a metal moments that are too large, or that the real one lacks, and can choose the wrong order."], "caution": "The crystal's structure or ground state is in some doubt; see the notes after the results.", "values": {"sites": {"Sn": {"isomer_shift_mm_per_s": 0.28, "quadrupole_splitting_mm_per_s": -0.43, "Vzz_1e21_V_per_m2": 5.15, "asymmetry": 0, "Vzz_axis": "along c", "contact_hyperfine_field_T": null}}}, "structure": {"cell": {"a": 5.274, "c": 9.799}, "sites": [["Ca", "2b", 0, 0, 0], ["Sn", "2c", "1/3", "2/3", 0.25], ["Ru", "2d", "2/3", "1/3", 0.25], ["O", "12i", 0.0206, 0.3776, 0.6405]], "relaxed_in": "r²SCAN", "starting_structure": "a calculated one from the Alexandria database"}, "ground_state": {"method": "r²SCAN", "program": "dft", "energy_above_hull_meV_per_atom": 107, "magnetic_order": "ferromagnetic"}, "notes_on_the_results": {"notes": ["At Sn the calculation gives a contact hyperfine field of +40.2 T, counted as positive along the crystal's net spin moment.", "By Löwdin's projections, Sn's valence shell holds 0.85 s and 1.44 p electrons, of which the p orbital along the axis of Vzz holds 0.46 electrons, and the two across it 0.49 each on average. These counts move charge from anions to cations, so they compare only between sites with like neighbours, and to about 0.03 electron. In our tests an imbalance of under 0.2 electron followed the gradient poorly. In a few test crystals an s electron was worth about +3.6 mm/s of shift, and a p electron −0.4.", "The remaining notes are on the crystal's structure and ground state.", "The Ru ions lie on a symmetry axis and, by a rough count from the net moment, may have their d level partly filled. Uniform strains that split it led to no clearly lower state, but no run started from a Jahn–Teller distortion that alternates from ion to ion. So r²SCAN could have missed a gap that needs such a distortion, or an order of the orbitals or charges."]}, "run_times": {"this_property": ["r²SCAN single point with electric field gradients, 2 runs (18 atoms, spin-polarised): 29 s (500 k-points) and 55 s (1,008 k-points) on 16 vCPUs (AMD EPYC).", "r²SCAN single point (18 atoms, 600 k-points, spin-polarised): 39 s on 16 vCPUs (AMD EPYC).", "Together these used 33 vCPU-minutes."]}}